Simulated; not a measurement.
{"material": "YCu₂ on Si(110)", "family": "metallic compounds on silicon and germanium", "design": {"semiconductor": "Si", "face": "(110)", "contact": "YCu2"}, "name": "YCu₂ on Si(110)", "semiconductor": "Si", "semiconductor_face": "(110)", "contact": "YCu2", "contact_structure": "relaxed from COD 2310298", "contact_space_group": "Imma", "spin": "none, so any magnetic order is left out", "terminating_element": null, "segregated_element": null, "method": "Periodic cells of alternating semiconductor and contact, each with two interfaces and its own orientation of the contact, which takes the strain. The learned potential PET-MAD chose each cell's endings and arrangement. Our DFT code then relaxed all but the semiconductor's middle in r²SCAN (PAW, 480 eV). A barrier joins r²SCAN's Fermi level to the bulk's HSE06 band edges through the electrostatic potential in that middle, with spin–orbit coupling in the valence edge. It and the interface energy are means of the cell's two interfaces. The interface energy is against the bulk semiconductor and the strained contact, whose strain energy is the learned potential's, at the chemical potentials given, which are in the middle of any range that is left free, and against the pure element for any added atoms. That with no reservoir has each cell at the potentials that favour it least, of those that the two crystals allow. A relaxation has settled once its forces are under 0.12 eV/Å and the next step promises under 0.03 eV, or once they are under 0.35 eV/Å and two steps have gained under 0.03 eV.", "check_against_measurements": {"summary": "This method failed its comparison with measurements on such contacts. Against published barriers of 12 compound contacts on Si and Ge, half of them sputtered nitrides and most with one reading, it was 0.30 eV off (root mean square). The difference between two contacts was 0.36 eV off, which is worse than the 0.26 eV of predicting none, and had the right sign in only 7 of 18 pairs that differ by 0.2 eV or more. Three of the nitrides, including the worst miss, had an amorphous layer at the interface, which the calculation lacks, but it fails without them too. SiGe and interface energies are unchecked. So these values are this method's, and aren't known to be a real contact's.", "properties": {}}, "notes": ["every interface is clean and at 0 K; the search lets the outer 3 to 4 Å of each crystal mix, which for a reactive metal can take up most or all of the contact, as that may be only 11 Å thick", "the search is short and can miss the lowest arrangement, and the barriers have no image lowering or band bending", "the k-mesh is shifted to leave out the zone's centre, so states at a band's very edge aren't sampled; a negative barrier means that the Fermi level lies in the band, and its size is rough", "VASP supplied the band edges' small steps from the k-mesh to the true extrema, and the spin–orbit shift"], "caution": "Some of these results are doubtful; see the notes after them.", "electron_barrier_eV": 0.31, "hole_barrier_eV": 0.81, "hse06_band_gap_eV": 1.12, "interface_energy_J_per_m2": -0.15, "interface_energy_with_no_reservoir_J_per_m2": 0.05, "values_are": "means over the cells", "cells_without_a_result": 0, "barrier_standard_error_eV": 0.08, "barrier_standard_error_is": "from the difference between a cell's two interfaces", "chemical_potentials_against_the_elements_eV": {"Si": 0.0, "Y": -0.39, "Cu": -0.19}, "cells": [{"contact_face": "(112)", "contact_strains_percent": [1.0, 0.1], "area_angstrom2": 83.7, "formula": "Cu42Si103Y24", "electron_barrier_eV": 0.38, "hole_barrier_eV": 0.74, "interface_energy_J_per_m2": -0.09, "rough_electron_barriers_at_the_semiconductors_upper_and_lower_faces_from_the_field_in_its_middle_eV": [0.14, 0.62], "k_mesh": [6, 2, 1], "largest_force_eV_per_angstrom": 0.047, "relaxation_settled": true, "thickest_mixed_layer_angstrom": 4.4, "contact_atoms": 66, "contact_atoms_over_3.6_angstrom_from_the_semiconductors": 27, "structure_from_the_learned_potential": {"lattice_angstrom": [[0.0, 5.44, 0.0], [-15.386, 0.0, 0.0], [-4.63, -1.253, 38.099]], "species": ["Cu", "Y", "Cu", "Cu", "Y", "Cu", "Si", "Cu", "Y", "Y", "Cu", "Cu", "Cu", "Si", "Si", "Y", "Y", "Cu", "Cu", "Cu", "Si", "Si", "Si", "Si", "Y", "Si", "Si", "Si", "Si", "Si", "Si", "Si", "Si", "Si", "Si", "Si", "Si", "Si", "Si", "Si", "Si", "Si", "Si", "Si", "Si", "Si", "Si", "Si", "Si", "Si", "Si", "Si", "Si", "Si", "Si", "Si", "Si", "Si", "Si", "Si", "Si", "Si", "Si", "Si", "Si", "Si", "Si", "Si", "Si", "Si", "Si", "Si", "Si", "Si", "Si", "Si", "Si", "Si", "Si", "Si", "Si", "Si", "Si", "Si", "Si", "Si", "Si", "Si", "Si", "Si", "Si", "Si", "Si", "Si", "Si", "Si", "Si", "Si", "Si", "Si", "Si", "Si", "Si", "Si", "Si", "Si", "Si", "Si", "Si", "Si", "Si", "Si", "Si", "Y", "Cu", "Cu", "Si", "Cu", "Si", "Si", "Y", "Si", "Si", "Y", "Y", "Si", "Y", "Cu", "Cu", "Si", "Si", "Cu", "Cu", "Y", "Cu", "Y", "Cu", "Cu", "Cu", "Cu", "Cu", "Y", "Y", "Cu", "Cu", "Cu", "Cu", "Y", "Y", "Cu", "Cu", "Cu", "Cu", "Y", "Y", "Cu", "Cu", "Cu", "Cu", "Y", "Y", "Cu", "Cu", "Cu", "Cu", "Y", "Y", "Cu", "Cu"], "cartesian_positions_angstrom": [[-9.036, 1.27, -15.597], [-12.036, 1.013, -15.474], [-1.796, 4.322, -15.026], [-14.989, 0.046, -15.177], [-4.685, 3.622, -14.941], [-7.725, 3.327, -14.823], [-3.85, 0.863, -13.874], [-11.868, 3.768, -14.011], [-14.872, 2.774, -14.032], [-6.817, 0.772, -13.844], [-9.672, 5.098, -13.857], [-2.451, 2.656, -13.217], [-13.614, 5.296, -13.209], [-6.755, 3.519, -12.654], [-12.381, 1.874, -12.725], [-9.596, 2.393, -12.496], [-1.455, 5.322, -12.232], [-4.674, 4.855, -12.131], [-4.904, 2.155, -12.032], [-11.213, 5.171, -11.976], [-8.508, 4.95, -11.767], [-14.299, 1.194, -11.486], [-0.88, 2.663, -11.416], [-3.246, 3.325, -10.964], [-13.517, 3.828, -10.672], [-5.71, 1.352, -9.947], [-3.791, 5.352, -9.74], [-7.782, 0.192, -9.66], [-1.993, 1.511, -9.602], [-11.4, 0.084, -9.644], [-9.633, 1.632, -9.647], [-0.15, 0.005, -9.372], [-13.499, 1.166, -9.276], [-5.746, 2.69, -7.89], [-7.65, 4.128, -7.8], [-3.849, 4.088, -7.726], [-11.484, 4.13, -7.716], [-1.976, 2.693, -7.589], [-9.582, 2.789, -7.651], [-13.433, 2.786, -7.598], [-0.055, 4.0, -7.583], [-13.45, 1.346, -5.741], [-9.579, 1.37, -5.776], [-5.771, 1.411, -5.845], [-1.954, 1.308, -5.724], [-11.516, 0.019, -5.772], [-7.654, -0.009, -5.81], [-3.894, -0.01, -5.779], [-0.002, 0.004, -5.74], [-11.539, 4.08, -3.846], [-7.693, 4.08, -3.846], [-3.846, 4.08, -3.846], [0.0, 4.08, -3.846], [-9.616, 2.72, -3.846], [-5.77, 2.72, -3.846], [-1.923, 2.72, -3.846], [-13.462, 2.72, -3.846], [-9.616, 1.36, -1.923], [-5.77, 1.36, -1.923], [-1.923, 1.36, -1.923], [-13.462, 1.36, -1.923], [-7.693, 0.0, -1.923], [-3.846, 0.0, -1.923], [0.0, 0.0, -1.923], [-11.539, 0.0, -1.923], [-7.693, 4.08, 0.0], [-3.846, 4.08, 0.0], [0.0, 4.08, 0.0], [-11.539, 4.08, 0.0], [-5.77, 2.72, 0.0], [-1.923, 2.72, 0.0], [-13.462, 2.72, 0.0], [-9.616, 2.72, 0.0], [-5.77, 1.36, 1.923], [-1.923, 1.36, 1.923], [-13.462, 1.36, 1.923], [-9.616, 1.36, 1.923], [-3.846, 0.0, 1.923], [0.0, 0.0, 1.923], [-11.539, 0.0, 1.923], [-7.693, 0.0, 1.923], [-3.846, 4.08, 3.846], [0.0, 4.08, 3.846], [-11.539, 4.08, 3.846], [-7.693, 4.08, 3.846], [-1.923, 2.72, 3.846], [-13.462, 2.72, 3.846], [-9.616, 2.72, 3.846], [-5.77, 2.72, 3.846], [-1.927, 1.392, 5.808], [-13.484, 1.382, 5.817], [-9.655, 1.296, 5.691], [-5.718, 1.318, 5.712], [-0.019, 0.011, 5.803], [-11.578, -0.031, 5.803], [-7.686, 0.021, 5.722], [-3.806, -0.022, 5.801], [-7.659, 3.94, 7.485], [-9.628, 2.647, 7.569], [-5.701, 2.723, 7.554], [-0.066, 4.139, 7.776], [-13.535, 2.765, 7.76], [-1.945, 2.749, 7.768], [-11.574, 4.075, 7.774], [-3.848, 4.14, 7.801], [-9.403, 1.077, 9.352], [-7.38, 5.213, 9.381], [-5.845, 1.493, 9.487], [-13.584, 1.388, 9.674], [-11.596, 0.178, 9.686], [-0.048, 5.386, 9.795], [-3.92, 0.138, 9.762], [-1.974, 1.503, 9.777], [-9.789, 3.715, 10.294], [-7.757, 1.757, 10.967], [-0.048, 3.734, 11.467], [-6.996, 4.002, 11.397], [-10.03, 0.829, 11.703], [-13.845, 2.183, 11.883], [-3.973, 4.548, 11.955], [-12.812, 4.904, 12.348], [-2.224, 3.021, 11.739], [-11.509, 2.312, 12.485], [-1.161, 0.559, 12.622], [-5.165, 1.82, 12.261], [-7.966, 0.28, 12.839], [-8.765, 3.047, 13.426], [-5.736, 4.416, 13.6], [-13.188, 1.788, 14.155], [-3.735, 5.77, 14.23], [-11.454, 3.329, 14.681], [-14.992, 3.46, 14.722], [-7.326, 0.623, 15.033], [-10.29, 0.504, 15.037], [0.223, 0.696, 15.015], [-2.551, 3.044, 14.754], [-7.205, 3.464, 15.481], [-13.056, 4.92, 15.298], [-5.295, 2.053, 15.134], [-2.113, 0.27, 15.962], [-9.787, 3.068, 16.348], [-12.76, 2.105, 17.02], [-5.031, 4.852, 16.679], [-0.614, 2.135, 16.747], [-8.309, 4.895, 17.051], [-11.833, 4.862, 17.468], [-4.212, 2.135, 17.346], [-15.055, 4.748, 17.484], [-7.262, 2.028, 17.864], [-10.054, 1.083, 17.954], [-2.424, 3.791, 17.671], [-14.819, 2.108, 18.917], [-7.066, 4.786, 19.15], [-9.884, 3.798, 19.335], [-2.144, 1.073, 19.048], [-12.96, 3.777, 19.436], [-5.074, 0.754, 19.268], [-8.905, 1.084, 20.17], [-1.318, 3.804, 19.904], [-11.894, 0.964, 20.399], [-4.506, 3.435, 20.188], [-7.46, 3.011, 20.81], [-14.792, 5.436, 20.283], [-11.744, 3.747, 21.608], [-3.828, 0.667, 21.356], [-6.696, 5.747, 21.908], [-14.631, 2.685, 21.654], [-9.601, 5.047, 22.012], [-2.291, 2.543, 21.878]]}, "structure_relaxed_in_r2scan": {"lattice_angstrom": [[0.0, 5.44, 0.0], [-15.386, 0.0, 0.0], [-4.672, -1.246, 38.106]], "species": ["Cu", "Y", "Cu", "Cu", "Y", "Cu", "Si", "Cu", "Y", "Y", "Cu", "Cu", "Cu", "Si", "Si", "Y", "Y", "Cu", "Cu", "Cu", "Si", "Si", "Si", "Si", "Y", "Si", "Si", "Si", "Si", "Si", "Si", "Si", "Si", "Si", "Si", "Si", "Si", "Si", "Si", "Si", "Si", "Si", "Si", "Si", "Si", "Si", "Si", "Si", "Si", "Si", "Si", "Si", "Si", "Si", "Si", "Si", "Si", "Si", "Si", "Si", "Si", "Si", "Si", "Si", "Si", "Si", "Si", "Si", "Si", "Si", "Si", "Si", "Si", "Si", "Si", "Si", "Si", "Si", "Si", "Si", "Si", "Si", "Si", "Si", "Si", "Si", "Si", "Si", "Si", "Si", "Si", "Si", "Si", "Si", "Si", "Si", "Si", "Si", "Si", "Si", "Si", "Si", "Si", "Si", "Si", "Si", "Si", "Si", "Si", "Si", "Si", "Si", "Si", "Y", "Cu", "Cu", "Si", "Cu", "Si", "Si", "Y", "Si", "Si", "Y", "Y", "Si", "Y", "Cu", "Cu", "Si", "Si", "Cu", "Cu", "Y", "Cu", "Y", "Cu", "Cu", "Cu", "Cu", "Cu", "Y", "Y", "Cu", "Cu", "Cu", "Cu", "Y", "Y", "Cu", "Cu", "Cu", "Cu", "Y", "Y", "Cu", "Cu", "Cu", "Cu", "Y", "Y", "Cu", "Cu", "Cu", "Cu", "Y", "Y", "Cu", "Cu"], "cartesian_positions_angstrom": [[-9.057, 1.247, -15.612], [-12.042, 0.994, -15.468], [-1.826, 4.324, -15.028], [-15.016, 0.054, -15.147], [-4.692, 3.614, -14.951], [-7.759, 3.34, -14.805], [-3.868, 0.861, -13.877], [-11.903, 3.754, -14.005], [-14.904, 2.799, -14.005], [-6.817, 0.773, -13.876], [-9.655, 5.076, -13.862], [-2.459, 2.651, -13.224], [-13.63, 5.31, -13.183], [-6.76, 3.501, -12.658], [-12.383, 1.871, -12.694], [-9.598, 2.367, -12.487], [-1.456, 5.348, -12.225], [-4.707, 4.871, -12.164], [-4.926, 2.155, -12.017], [-11.186, 5.166, -11.992], [-8.466, 4.938, -11.778], [-14.32, 1.227, -11.489], [-0.884, 2.7, -11.402], [-3.281, 3.367, -10.98], [-13.524, 3.834, -10.619], [-5.725, 1.369, -9.91], [-3.806, 5.369, -9.752], [-7.783, 0.186, -9.648], [-1.978, 1.487, -9.625], [-11.371, 0.05, -9.639], [-9.638, 1.629, -9.648], [-0.136, 0.007, -9.376], [-13.469, 1.164, -9.278], [-5.751, 2.696, -7.871], [-7.652, 4.125, -7.79], [-3.853, 4.09, -7.732], [-11.474, 4.132, -7.698], [-1.984, 2.684, -7.613], [-9.58, 2.78, -7.645], [-13.411, 2.774, -7.582], [-0.049, 3.979, -7.596], [-13.447, 1.339, -5.731], [-9.575, 1.367, -5.771], [-5.773, 1.407, -5.839], [-1.953, 1.308, -5.734], [-11.513, 0.022, -5.762], [-7.655, -0.01, -5.807], [-3.891, -0.01, -5.783], [-0.001, -0.003, -5.751], [-11.539, 4.08, -3.846], [-7.693, 4.08, -3.846], [-3.846, 4.08, -3.846], [0.0, 4.08, -3.846], [-9.616, 2.72, -3.846], [-5.77, 2.72, -3.846], [-1.923, 2.72, -3.846], [-13.462, 2.72, -3.846], [-9.616, 1.36, -1.923], [-5.77, 1.36, -1.923], [-1.923, 1.36, -1.923], [-13.462, 1.36, -1.923], [-7.693, 0.0, -1.923], [-3.846, 0.0, -1.923], [0.0, 0.0, -1.923], [-11.539, 0.0, -1.923], [-7.693, 4.08, 0.0], [-3.846, 4.08, 0.0], [0.0, 4.08, 0.0], [-11.539, 4.08, 0.0], [-5.77, 2.72, 0.0], [-1.923, 2.72, 0.0], [-13.462, 2.72, 0.0], [-9.616, 2.72, 0.0], [-5.77, 1.36, 1.923], [-1.923, 1.36, 1.923], [-13.462, 1.36, 1.923], [-9.616, 1.36, 1.923], [-3.846, 0.0, 1.923], [0.0, 0.0, 1.923], [-11.539, 0.0, 1.923], [-7.693, 0.0, 1.923], [-3.846, 4.08, 3.846], [0.0, 4.08, 3.846], [-11.539, 4.08, 3.846], [-7.693, 4.08, 3.846], [-1.923, 2.72, 3.846], [-13.462, 2.72, 3.846], [-9.616, 2.72, 3.846], [-5.77, 2.72, 3.846], [-1.928, 1.397, 5.809], [-13.482, 1.393, 5.826], [-9.658, 1.3, 5.697], [-5.716, 1.314, 5.707], [-0.016, 0.017, 5.8], [-11.579, -0.031, 5.806], [-7.689, 0.018, 5.732], [-3.803, -0.021, 5.796], [-7.665, 3.935, 7.498], [-9.629, 2.64, 7.576], [-5.702, 2.717, 7.547], [-0.064, 4.156, 7.777], [-13.522, 2.786, 7.772], [-1.941, 2.757, 7.766], [-11.571, 4.103, 7.788], [-3.849, 4.143, 7.797], [-9.392, 1.089, 9.368], [-7.355, 5.191, 9.398], [-5.85, 1.478, 9.468], [-13.585, 1.419, 9.692], [-11.595, 0.195, 9.686], [-0.056, 5.436, 9.786], [-3.918, 0.12, 9.763], [-1.995, 1.51, 9.773], [-9.751, 3.729, 10.276], [-7.728, 1.789, 10.97], [-0.014, 3.714, 11.34], [-6.974, 4.014, 11.414], [-10.045, 0.852, 11.688], [-13.852, 2.189, 11.926], [-3.914, 4.552, 11.986], [-12.793, 4.916, 12.356], [-2.175, 3.025, 11.742], [-11.501, 2.355, 12.479], [-1.148, 0.547, 12.617], [-5.13, 1.843, 12.222], [-7.99, 0.299, 12.802], [-8.779, 3.088, 13.413], [-5.68, 4.391, 13.617], [-13.169, 1.772, 14.16], [-3.74, 5.785, 14.206], [-11.453, 3.343, 14.677], [-14.968, 3.458, 14.728], [-7.294, 0.561, 14.994], [-10.274, 0.53, 15.03], [0.242, 0.682, 14.997], [-2.57, 3.053, 14.764], [-7.181, 3.404, 15.453], [-13.028, 4.938, 15.315], [-5.276, 2.034, 15.115], [-2.132, 0.252, 15.948], [-9.824, 3.082, 16.369], [-12.756, 2.1, 17.006], [-5.035, 4.851, 16.692], [-0.596, 2.098, 16.718], [-8.259, 4.858, 17.024], [-11.84, 4.854, 17.499], [-4.233, 2.136, 17.354], [-15.056, 4.725, 17.474], [-7.29, 2.03, 17.844], [-10.062, 1.071, 17.973], [-2.444, 3.793, 17.679], [-14.829, 2.089, 18.904], [-7.052, 4.791, 19.148], [-9.875, 3.817, 19.348], [-2.161, 1.073, 19.036], [-12.986, 3.766, 19.461], [-5.092, 0.774, 19.28], [-8.916, 1.093, 20.185], [-1.361, 3.798, 19.92], [-11.91, 0.964, 20.424], [-4.543, 3.445, 20.224], [-7.488, 3.027, 20.818], [-14.847, 5.419, 20.284], [-11.75, 3.724, 21.61], [-3.851, 0.653, 21.372], [-6.71, 5.776, 21.939], [-14.66, 2.67, 21.649], [-9.578, 5.03, 22.019], [-2.304, 2.518, 21.872]]}}, {"contact_face": "(011)", "contact_strains_percent": [3.6, -5.0], "area_angstrom2": 83.7, "formula": "Cu41Si103Y26", "electron_barrier_eV": 0.36, "hole_barrier_eV": 0.76, "interface_energy_J_per_m2": -0.25, "rough_electron_barriers_at_the_semiconductors_upper_and_lower_faces_from_the_field_in_its_middle_eV": [0.56, 0.16], "k_mesh": [6, 2, 1], "largest_force_eV_per_angstrom": 0.05, "relaxation_settled": true, "thickest_mixed_layer_angstrom": 4.5, "contact_atoms": 67, "contact_atoms_over_3.6_angstrom_from_the_semiconductors": 34, "structure_from_the_learned_potential": {"lattice_angstrom": [[0.0, 5.44, 0.0], [-15.386, 0.0, 0.0], [-6.486, -1.797, 38.673]], "species": ["Cu", "Cu", "Cu", "Cu", "Cu", "Y", "Cu", "Y", "Y", "Y", "Cu", "Cu", "Cu", "Cu", "Cu", "Y", "Cu", "Y", "Si", "Si", "Y", "Si", "Si", "Si", "Si", "Y", "Si", "Y", "Si", "Si", "Si", "Si", "Si", "Si", "Si", "Si", "Si", "Si", "Si", "Si", "Si", "Si", "Si", "Si", "Si", "Si", "Si", "Si", "Si", "Si", "Si", "Si", "Si", "Si", "Si", "Si", "Si", "Si", "Si", "Si", "Si", "Si", "Si", "Si", "Si", "Si", "Si", "Si", "Si", "Si", "Si", "Si", "Si", "Si", "Si", "Si", "Si", "Si", "Si", "Si", "Si", "Si", "Si", "Si", "Si", "Si", "Si", "Si", "Si", "Si", "Si", "Si", "Si", "Si", "Si", "Si", "Si", "Si", "Si", "Si", "Si", "Si", "Si", "Si", "Si", "Si", "Si", "Si", "Si", "Si", "Si", "Si", "Si", "Si", "Si", "Cu", "Y", "Si", "Si", "Si", "Cu", "Si", "Cu", "Y", "Si", "Cu", "Y", "Si", "Y", "Si", "Si", "Cu", "Y", "Si", "Cu", "Y", "Cu", "Y", "Y", "Cu", "Y", "Cu", "Cu", "Cu", "Cu", "Cu", "Cu", "Cu", "Cu", "Cu", "Cu", "Cu", "Cu", "Cu", "Y", "Y", "Y", "Y", "Y", "Y", "Y", "Y", "Cu", "Cu", "Cu", "Cu", "Cu", "Cu", "Cu", "Cu"], "cartesian_positions_angstrom": [[-3.322, 3.994, -16.178], [-7.138, 5.367, -16.017], [-14.907, 2.792, -15.87], [-11.059, 1.409, -15.735], [-5.621, 3.677, -15.33], [-0.635, 5.484, -15.303], [-9.394, 5.149, -15.121], [-8.228, 2.471, -15.083], [-4.253, 1.215, -15.108], [-12.172, 4.121, -14.916], [-1.812, 2.727, -14.778], [-13.306, 1.389, -14.576], [-3.827, 3.946, -13.751], [-15.158, 2.71, -13.413], [-9.667, 3.864, -13.063], [-6.906, 5.06, -12.98], [-5.841, 2.358, -13.023], [-10.798, 1.197, -12.758], [-1.744, 1.277, -12.851], [-1.664, 4.2, -12.771], [-14.343, 5.347, -12.244], [-3.94, 0.266, -12.241], [-8.256, 2.255, -12.058], [-13.307, 2.538, -12.02], [-11.601, 4.068, -11.837], [-3.71, 2.866, -11.085], [-6.571, 3.23, -10.806], [-0.334, 2.881, -10.471], [-9.402, 1.247, -9.95], [-11.461, 5.378, -9.841], [-13.34, 1.402, -9.731], [-4.0, 0.073, -9.741], [-7.54, 5.203, -9.634], [-15.359, 0.084, -9.535], [-5.922, 1.435, -9.39], [-2.037, 1.192, -9.304], [-9.578, 2.614, -7.887], [-11.452, 4.076, -7.833], [-3.925, 4.123, -7.721], [-13.405, 2.75, -7.778], [-15.348, 4.11, -7.655], [-7.705, 4.021, -7.625], [-1.97, 2.796, -7.623], [-5.784, 2.715, -7.482], [-13.422, 1.366, -5.823], [-9.632, 1.379, -5.832], [-5.777, 1.299, -5.673], [-1.919, 1.381, -5.749], [-11.512, -0.036, -5.835], [-7.737, -0.002, -5.754], [-3.833, 0.009, -5.771], [0.019, 0.034, -5.752], [-11.539, 4.08, -3.846], [-7.693, 4.08, -3.846], [-3.846, 4.08, -3.846], [0.0, 4.08, -3.846], [-9.616, 2.72, -3.846], [-5.77, 2.72, -3.846], [-1.923, 2.72, -3.846], [-13.462, 2.72, -3.846], [-9.616, 1.36, -1.923], [-5.77, 1.36, -1.923], [-1.923, 1.36, -1.923], [-13.462, 1.36, -1.923], [-7.693, 0.0, -1.923], [-3.846, 0.0, -1.923], [0.0, 0.0, -1.923], [-11.539, 0.0, -1.923], [-7.693, 4.08, 0.0], [-3.846, 4.08, 0.0], [0.0, 4.08, 0.0], [-11.539, 4.08, 0.0], [-5.77, 2.72, 0.0], [-1.923, 2.72, 0.0], [-13.462, 2.72, 0.0], [-9.616, 2.72, 0.0], [-5.77, 1.36, 1.923], [-1.923, 1.36, 1.923], [-13.462, 1.36, 1.923], [-9.616, 1.36, 1.923], [-3.846, 0.0, 1.923], [0.0, 0.0, 1.923], [-11.539, 0.0, 1.923], [-7.693, 0.0, 1.923], [-3.846, 4.08, 3.846], [0.0, 4.08, 3.846], [-11.539, 4.08, 3.846], [-7.693, 4.08, 3.846], [-1.923, 2.72, 3.846], [-13.462, 2.72, 3.846], [-9.616, 2.72, 3.846], [-5.77, 2.72, 3.846], [-1.948, 1.324, 5.702], [-13.43, 1.377, 5.802], [-9.602, 1.368, 5.845], [-5.802, 1.369, 5.794], [0.018, 0.065, 5.674], [-11.528, -0.004, 5.785], [-7.7, -0.03, 5.841], [-3.886, 0.001, 5.742], [-15.36, 4.045, 7.449], [-1.9, 2.737, 7.539], [-3.842, 4.043, 7.613], [-11.556, 4.069, 7.713], [-5.777, 2.711, 7.757], [-9.601, 2.723, 7.833], [-7.686, 4.118, 7.861], [-13.555, 2.643, 7.802], [-1.78, 1.423, 9.442], [-0.067, 5.191, 9.42], [-3.664, 5.439, 9.468], [-11.297, 5.4, 9.667], [-5.662, 1.386, 9.697], [-9.433, 1.426, 9.872], [-7.574, 5.36, 9.916], [-14.735, 1.884, 9.887], [-12.109, 2.763, 10.364], [-13.357, 0.148, 10.752], [-2.959, 4.121, 11.278], [-15.29, 3.73, 11.199], [-1.691, 2.242, 11.572], [-9.592, 2.697, 12.064], [-7.941, 4.376, 12.098], [-5.302, 0.123, 12.106], [-6.275, 2.704, 12.703], [-13.516, 4.199, 12.625], [-10.798, 5.417, 12.687], [-2.278, 0.363, 12.879], [-14.669, 1.441, 13.148], [-8.016, 0.987, 13.307], [-11.822, 2.722, 13.313], [-0.585, 4.132, 13.421], [-3.358, 3.001, 13.808], [-6.545, 4.284, 14.44], [-12.318, 1.484, 15.285], [-9.531, 2.796, 15.233], [-8.494, 0.13, 15.454], [-5.937, 1.511, 15.564], [-13.5, 4.122, 15.487], [-0.814, 2.914, 15.617], [-1.913, 0.124, 15.744], [-4.689, 4.411, 16.021], [-14.542, 1.322, 16.363], [-10.768, 5.366, 16.259], [-3.042, 2.758, 16.645], [-7.03, 4.015, 16.687], [-7.894, 1.81, 17.536], [-11.628, 3.204, 17.392], [-0.044, 4.674, 17.658], [-3.913, 0.643, 17.72], [-6.219, 0.282, 18.418], [-10.109, 1.69, 18.429], [-13.848, 3.074, 18.486], [-2.327, 4.476, 18.614], [-9.075, 4.487, 18.432], [-12.741, 0.448, 18.397], [-1.124, 1.858, 18.599], [-5.022, 3.138, 18.633], [-7.826, 1.633, 20.571], [-11.742, 3.075, 20.564], [-0.183, 4.471, 20.688], [-4.006, 0.328, 20.816], [-10.57, 0.487, 20.588], [-14.39, 1.842, 20.69], [-2.822, 3.186, 20.747], [-6.701, 4.497, 20.56], [-9.01, 4.26, 21.332], [-12.794, 0.21, 21.495], [-1.26, 1.634, 21.676], [-5.105, 2.935, 21.528]]}, "structure_relaxed_in_r2scan": {"lattice_angstrom": [[0.0, 5.44, 0.0], [-15.386, 0.0, 0.0], [-6.449, -1.721, 38.731]], "species": ["Cu", "Cu", "Cu", "Cu", "Cu", "Y", "Cu", "Y", "Y", "Y", "Cu", "Cu", "Cu", "Cu", "Cu", "Y", "Cu", "Y", "Si", "Si", "Y", "Si", "Si", "Si", "Si", "Y", "Si", "Y", "Si", "Si", "Si", "Si", "Si", "Si", "Si", "Si", "Si", "Si", "Si", "Si", "Si", "Si", "Si", "Si", "Si", "Si", "Si", "Si", "Si", "Si", "Si", "Si", "Si", "Si", "Si", "Si", "Si", "Si", "Si", "Si", "Si", "Si", "Si", "Si", "Si", "Si", "Si", "Si", "Si", "Si", "Si", "Si", "Si", "Si", "Si", "Si", "Si", "Si", "Si", "Si", "Si", "Si", "Si", "Si", "Si", "Si", "Si", "Si", "Si", "Si", "Si", "Si", "Si", "Si", "Si", "Si", "Si", "Si", "Si", "Si", "Si", "Si", "Si", "Si", "Si", "Si", "Si", "Si", "Si", "Si", "Si", "Si", "Si", "Si", "Si", "Cu", "Y", "Si", "Si", "Si", "Cu", "Si", "Cu", "Y", "Si", "Cu", "Y", "Si", "Y", "Si", "Si", "Cu", "Y", "Si", "Cu", "Y", "Cu", "Y", "Y", "Cu", "Y", "Cu", "Cu", "Cu", "Cu", "Cu", "Cu", "Cu", "Cu", "Cu", "Cu", "Cu", "Cu", "Cu", "Y", "Y", "Y", "Y", "Y", "Y", "Y", "Y", "Cu", "Cu", "Cu", "Cu", "Cu", "Cu", "Cu", "Cu"], "cartesian_positions_angstrom": [[-3.342, 3.948, -16.176], [-7.162, 5.343, -16.064], [-14.899, 2.769, -15.839], [-11.037, 1.478, -15.684], [-5.626, 3.688, -15.326], [-0.651, 5.441, -15.303], [-9.394, 5.173, -15.131], [-8.233, 2.485, -15.142], [-4.29, 1.204, -15.155], [-12.162, 4.16, -15.008], [-1.821, 2.704, -14.756], [-13.273, 1.425, -14.522], [-3.833, 3.96, -13.75], [-15.15, 2.675, -13.412], [-9.667, 3.859, -13.11], [-6.902, 5.078, -13.052], [-5.841, 2.354, -13.022], [-10.78, 1.183, -12.732], [-1.767, 1.261, -12.831], [-1.646, 4.141, -12.754], [-14.326, 5.302, -12.236], [-3.967, 0.306, -12.268], [-8.214, 2.266, -12.137], [-13.295, 2.511, -12.049], [-11.59, 4.026, -11.846], [-3.705, 2.871, -11.083], [-6.6, 3.27, -10.812], [-0.299, 2.869, -10.46], [-9.416, 1.265, -9.96], [-11.469, 5.344, -9.84], [-13.332, 1.384, -9.729], [-4.027, 0.092, -9.761], [-7.563, 5.218, -9.644], [-15.377, 0.078, -9.533], [-5.952, 1.462, -9.401], [-2.053, 1.195, -9.306], [-9.581, 2.607, -7.886], [-11.459, 4.067, -7.823], [-3.906, 4.124, -7.727], [-13.405, 2.741, -7.771], [-15.345, 4.114, -7.653], [-7.711, 4.034, -7.631], [-1.961, 2.786, -7.622], [-5.786, 2.729, -7.488], [-13.42, 1.367, -5.818], [-9.634, 1.385, -5.828], [-5.778, 1.305, -5.678], [-1.916, 1.383, -5.748], [-11.51, -0.036, -5.833], [-7.741, 0.0, -5.755], [-3.835, 0.014, -5.774], [0.024, 0.032, -5.748], [-11.539, 4.08, -3.846], [-7.693, 4.08, -3.846], [-3.846, 4.08, -3.846], [0.0, 4.08, -3.846], [-9.616, 2.72, -3.846], [-5.77, 2.72, -3.846], [-1.923, 2.72, -3.846], [-13.462, 2.72, -3.846], [-9.616, 1.36, -1.923], [-5.77, 1.36, -1.923], [-1.923, 1.36, -1.923], [-13.462, 1.36, -1.923], [-7.693, 0.0, -1.923], [-3.846, 0.0, -1.923], [0.0, 0.0, -1.923], [-11.539, 0.0, -1.923], [-7.693, 4.08, 0.0], [-3.846, 4.08, 0.0], [0.0, 4.08, 0.0], [-11.539, 4.08, 0.0], [-5.77, 2.72, 0.0], [-1.923, 2.72, 0.0], [-13.462, 2.72, 0.0], [-9.616, 2.72, 0.0], [-5.77, 1.36, 1.923], [-1.923, 1.36, 1.923], [-13.462, 1.36, 1.923], [-9.616, 1.36, 1.923], [-3.846, 0.0, 1.923], [0.0, 0.0, 1.923], [-11.539, 0.0, 1.923], [-7.693, 0.0, 1.923], [-3.846, 4.08, 3.846], [0.0, 4.08, 3.846], [-11.539, 4.08, 3.846], [-7.693, 4.08, 3.846], [-1.923, 2.72, 3.846], [-13.462, 2.72, 3.846], [-9.616, 2.72, 3.846], [-5.77, 2.72, 3.846], [-1.947, 1.332, 5.706], [-13.427, 1.383, 5.801], [-9.598, 1.362, 5.84], [-5.8, 1.378, 5.8], [0.019, 0.074, 5.671], [-11.528, -0.002, 5.774], [-7.693, -0.029, 5.836], [-3.885, 0.007, 5.745], [-15.357, 4.054, 7.443], [-1.9, 2.745, 7.542], [-3.839, 4.054, 7.623], [-11.561, 4.07, 7.696], [-5.781, 2.721, 7.76], [-9.599, 2.726, 7.819], [-7.692, 4.135, 7.861], [-13.561, 2.643, 7.791], [-1.784, 1.426, 9.447], [-0.07, 5.176, 9.432], [-3.671, 5.466, 9.469], [-11.288, 5.39, 9.659], [-5.672, 1.415, 9.711], [-9.43, 1.422, 9.863], [-7.563, 5.358, 9.922], [-14.751, 1.877, 9.892], [-12.107, 2.77, 10.338], [-13.362, 0.139, 10.731], [-2.984, 4.119, 11.28], [-15.285, 3.731, 11.211], [-1.683, 2.262, 11.575], [-9.575, 2.687, 12.063], [-7.921, 4.351, 12.09], [-5.276, 0.131, 12.105], [-6.317, 2.664, 12.723], [-13.506, 4.194, 12.61], [-10.765, 5.424, 12.668], [-2.263, 0.374, 12.871], [-14.665, 1.417, 13.12], [-8.008, 0.948, 13.324], [-11.815, 2.72, 13.261], [-0.558, 4.118, 13.433], [-3.354, 3.0, 13.798], [-6.589, 4.317, 14.408], [-12.324, 1.42, 15.183], [-9.533, 2.807, 15.218], [-8.541, 0.148, 15.47], [-5.965, 1.513, 15.57], [-13.49, 4.084, 15.479], [-0.805, 2.913, 15.639], [-1.89, 0.129, 15.73], [-4.716, 4.371, 16.015], [-14.511, 1.309, 16.326], [-10.792, 5.371, 16.261], [-3.054, 2.725, 16.626], [-7.056, 4.025, 16.643], [-7.887, 1.853, 17.58], [-11.611, 3.227, 17.425], [-0.035, 4.672, 17.661], [-3.917, 0.616, 17.718], [-6.227, 0.283, 18.427], [-10.103, 1.71, 18.439], [-13.832, 3.093, 18.489], [-2.319, 4.477, 18.613], [-9.053, 4.516, 18.429], [-12.752, 0.455, 18.411], [-1.097, 1.86, 18.59], [-5.036, 3.125, 18.606], [-7.811, 1.629, 20.636], [-11.713, 3.096, 20.586], [-0.207, 4.489, 20.71], [-3.994, 0.278, 20.875], [-10.566, 0.488, 20.586], [-14.383, 1.866, 20.677], [-2.861, 3.12, 20.665], [-6.712, 4.464, 20.554], [-9.004, 4.275, 21.364], [-12.774, 0.267, 21.506], [-1.252, 1.677, 21.664], [-5.125, 2.902, 21.51]]}}, {"contact_face": "(011)", "contact_strains_percent": [1.2, -2.8], "area_angstrom2": 62.8, "formula": "Cu30Si73Y21", "electron_barrier_eV": 0.29, "hole_barrier_eV": 0.83, "interface_energy_J_per_m2": -0.11, "rough_electron_barriers_at_the_semiconductors_upper_and_lower_faces_from_the_field_in_its_middle_eV": [0.4, 0.18], "depth_of_the_deepest_atom_whose_bonding_differs_from_the_bulks_angstrom": 5.8, "k_mesh": [6, 2, 1], "largest_force_eV_per_angstrom": 0.039, "relaxation_settled": true, "thickest_mixed_layer_angstrom": 5.2, "contact_atoms": 51, "contact_atoms_over_3.6_angstrom_from_the_semiconductors": 25, "structure_from_the_learned_potential": {"lattice_angstrom": [[0.0, 5.44, 0.0], [-11.539, 0.0, 0.0], [3.996, 0.711, 37.092]], "species": ["Cu", "Cu", "Cu", "Cu", "Y", "Cu", "Y", "Y", "Cu", "Si", "Cu", "Si", "Y", "Y", "Cu", "Si", "Si", "Si", "Y", "Y", "Si", "Si", "Si", "Si", "Si", "Cu", "Si", "Si", "Si", "Si", "Si", "Si", "Si", "Si", "Si", "Si", "Si", "Si", "Si", "Si", "Si", "Si", "Si", "Si", "Si", "Si", "Si", "Si", "Si", "Si", "Si", "Si", "Si", "Si", "Si", "Si", "Si", "Si", "Si", "Si", "Si", "Si", "Si", "Si", "Si", "Si", "Si", "Si", "Si", "Si", "Si", "Si", "Si", "Si", "Si", "Si", "Si", "Si", "Si", "Si", "Si", "Si", "Y", "Y", "Si", "Cu", "Si", "Y", "Si", "Si", "Si", "Cu", "Y", "Si", "Si", "Cu", "Y", "Y", "Cu", "Cu", "Y", "Y", "Cu", "Cu", "Cu", "Cu", "Cu", "Cu", "Cu", "Cu", "Cu", "Cu", "Y", "Y", "Y", "Y", "Y", "Y", "Cu", "Cu", "Cu", "Cu", "Cu", "Cu"], "cartesian_positions_angstrom": [[-7.875, 3.95, -15.696], [-4.118, 0.621, -15.466], [-0.161, 2.366, -15.34], [-1.759, 0.606, -14.736], [-2.973, 3.38, -14.718], [-5.665, 4.36, -14.517], [-10.522, 5.089, -14.664], [-6.772, 1.591, -14.154], [-9.494, 2.401, -14.167], [-7.883, 4.284, -13.456], [-1.176, 4.438, -12.973], [-4.769, 3.496, -12.445], [-3.744, 0.821, -12.417], [-0.22, 1.652, -12.196], [-9.008, 0.52, -12.254], [-9.068, 2.807, -11.694], [-6.406, 5.177, -11.763], [-10.86, 4.36, -11.605], [-2.389, 3.838, -10.532], [-6.452, 2.44, -10.396], [-1.914, 1.22, -9.71], [-9.538, 1.368, -9.731], [-7.741, 5.248, -9.731], [-4.177, 0.352, -9.595], [-11.428, 5.419, -9.548], [-6.086, 0.587, -8.225], [-3.898, 4.16, -7.792], [-1.934, 2.682, -7.776], [-9.589, 2.685, -7.732], [-7.694, 4.083, -7.647], [0.018, 4.022, -7.686], [-5.776, 2.789, -7.558], [-1.922, 1.378, -5.796], [-9.632, 1.374, -5.785], [-5.743, 1.322, -5.727], [-0.005, -0.008, -5.786], [-7.716, 0.035, -5.75], [-3.805, -0.014, -5.785], [0.0, 4.08, -3.846], [-7.693, 4.08, -3.846], [-3.846, 4.08, -3.846], [-9.616, 2.72, -3.846], [-5.77, 2.72, -3.846], [-1.923, 2.72, -3.846], [-9.616, 1.36, -1.923], [-5.77, 1.36, -1.923], [-1.923, 1.36, -1.923], [-7.693, 0.0, -1.923], [-3.846, 0.0, -1.923], [0.0, 0.0, -1.923], [-7.693, 4.08, 0.0], [-3.846, 4.08, 0.0], [0.0, 4.08, 0.0], [-5.77, 2.72, 0.0], [-1.923, 2.72, 0.0], [-9.616, 2.72, 0.0], [-5.77, 1.36, 1.923], [-1.923, 1.36, 1.923], [-9.616, 1.36, 1.923], [-3.846, 0.0, 1.923], [0.0, 0.0, 1.923], [-7.693, 0.0, 1.923], [-3.846, 4.08, 3.846], [0.0, 4.08, 3.846], [-7.693, 4.08, 3.846], [-1.923, 2.72, 3.846], [-9.616, 2.72, 3.846], [-5.77, 2.72, 3.846], [-1.916, 1.342, 5.688], [-9.53, 1.408, 5.863], [-5.85, 1.35, 5.813], [0.059, 0.047, 5.74], [-7.625, -0.161, 5.881], [-3.882, 0.113, 5.629], [-4.046, 4.249, 7.498], [-2.095, 2.807, 7.471], [-0.112, 4.037, 7.554], [-6.473, 4.049, 8.031], [-9.73, 2.7, 7.912], [-6.265, 1.607, 8.193], [-1.926, 1.528, 9.386], [-4.081, 0.407, 9.221], [-9.051, 5.464, 8.597], [-4.434, 3.038, 10.04], [-0.306, 5.258, 9.602], [-6.431, 5.498, 10.1], [-1.595, 3.555, 10.69], [-7.897, 2.818, 10.418], [-4.301, 5.581, 11.637], [-0.534, 1.666, 11.764], [-8.137, 5.537, 11.814], [-2.08, 5.347, 12.458], [-10.848, 4.418, 12.256], [-5.856, 3.8, 12.43], [-9.803, 1.78, 12.387], [-6.156, 1.29, 12.559], [-3.073, 2.626, 12.969], [-8.049, 3.387, 14.271], [-9.138, 0.594, 14.322], [-1.507, 4.36, 14.722], [-4.306, 5.292, 14.647], [-0.26, 1.559, 14.691], [-5.374, 2.596, 14.704], [-6.951, 0.827, 15.366], [-10.68, 4.373, 15.38], [-3.071, 2.663, 15.703], [-2.19, 0.564, 16.637], [-9.78, 2.318, 16.497], [-6.076, 4.195, 16.566], [-3.771, 4.306, 17.458], [0.12, 0.698, 17.473], [-7.56, 2.442, 17.389], [-4.929, 1.509, 17.555], [-0.957, 3.429, 17.55], [-8.725, 5.142, 17.363], [-2.106, 0.616, 19.658], [-9.742, 2.301, 19.537], [-6.018, 4.058, 19.555], [-3.261, 3.233, 19.542], [-10.938, 5.033, 19.628], [-7.053, 1.359, 19.644], [-4.74, 1.613, 20.644], [-1.104, 3.421, 20.608], [-8.621, 5.075, 20.445]]}, "structure_relaxed_in_r2scan": {"lattice_angstrom": [[0.0, 5.44, 0.0], [-11.539, 0.0, 0.0], [4.035, 0.766, 37.173]], "species": ["Cu", "Cu", "Cu", "Cu", "Y", "Cu", "Y", "Y", "Cu", "Si", "Cu", "Si", "Y", "Y", "Cu", "Si", "Si", "Si", "Y", "Y", "Si", "Si", "Si", "Si", "Si", "Cu", "Si", "Si", "Si", "Si", "Si", "Si", "Si", "Si", "Si", "Si", "Si", "Si", "Si", "Si", "Si", "Si", "Si", "Si", "Si", "Si", "Si", "Si", "Si", "Si", "Si", "Si", "Si", "Si", "Si", "Si", "Si", "Si", "Si", "Si", "Si", "Si", "Si", "Si", "Si", "Si", "Si", "Si", "Si", "Si", "Si", "Si", "Si", "Si", "Si", "Si", "Si", "Si", "Si", "Si", "Si", "Si", "Y", "Y", "Si", "Cu", "Si", "Y", "Si", "Si", "Si", "Cu", "Y", "Si", "Si", "Cu", "Y", "Y", "Cu", "Cu", "Y", "Y", "Cu", "Cu", "Cu", "Cu", "Cu", "Cu", "Cu", "Cu", "Cu", "Cu", "Y", "Y", "Y", "Y", "Y", "Y", "Cu", "Cu", "Cu", "Cu", "Cu", "Cu"], "cartesian_positions_angstrom": [[-7.846, 3.969, -15.692], [-4.179, 0.657, -15.433], [-0.335, 2.528, -15.148], [-1.837, 0.633, -14.689], [-3.106, 3.414, -14.763], [-5.713, 4.408, -14.378], [-10.56, 5.242, -14.786], [-6.859, 1.624, -14.165], [-9.588, 2.513, -14.178], [-7.997, 4.293, -13.472], [-1.146, 4.322, -13.095], [-4.691, 3.564, -12.281], [-3.755, 0.853, -12.416], [-0.269, 1.602, -12.171], [-9.133, 0.565, -12.44], [-9.084, 2.767, -11.685], [-6.448, 5.174, -11.854], [-10.863, 4.329, -11.682], [-2.253, 3.878, -10.475], [-6.461, 2.408, -10.389], [-1.902, 1.218, -9.712], [-9.467, 1.345, -9.728], [-7.67, 5.235, -9.724], [-4.139, 0.324, -9.621], [-11.384, 5.418, -9.582], [-5.99, 0.561, -8.234], [-3.89, 4.161, -7.802], [-1.922, 2.666, -7.768], [-9.556, 2.658, -7.726], [-7.667, 4.072, -7.652], [0.049, 4.011, -7.712], [-5.748, 2.772, -7.581], [-1.92, 1.367, -5.789], [-9.623, 1.356, -5.772], [-5.739, 1.334, -5.729], [-0.001, -0.02, -5.798], [-7.702, 0.022, -5.753], [-3.81, -0.024, -5.792], [0.0, 4.08, -3.846], [-7.693, 4.08, -3.846], [-3.846, 4.08, -3.846], [-9.616, 2.72, -3.846], [-5.77, 2.72, -3.846], [-1.923, 2.72, -3.846], [-9.616, 1.36, -1.923], [-5.77, 1.36, -1.923], [-1.923, 1.36, -1.923], [-7.693, 0.0, -1.923], [-3.846, 0.0, -1.923], [0.0, 0.0, -1.923], [-7.693, 4.08, 0.0], [-3.846, 4.08, 0.0], [0.0, 4.08, 0.0], [-5.77, 2.72, 0.0], [-1.923, 2.72, 0.0], [-9.616, 2.72, 0.0], [-5.77, 1.36, 1.923], [-1.923, 1.36, 1.923], [-9.616, 1.36, 1.923], [-3.846, 0.0, 1.923], [0.0, 0.0, 1.923], [-7.693, 0.0, 1.923], [-3.846, 4.08, 3.846], [0.0, 4.08, 3.846], [-7.693, 4.08, 3.846], [-1.923, 2.72, 3.846], [-9.616, 2.72, 3.846], [-5.77, 2.72, 3.846], [-1.92, 1.334, 5.694], [-9.55, 1.438, 5.865], [-5.851, 1.361, 5.819], [0.062, 0.045, 5.738], [-7.639, -0.129, 5.86], [-3.89, 0.108, 5.629], [-4.084, 4.242, 7.495], [-2.119, 2.812, 7.464], [-0.125, 4.018, 7.544], [-6.47, 4.014, 8.036], [-9.769, 2.672, 7.948], [-6.228, 1.545, 8.217], [-1.912, 1.549, 9.413], [-4.086, 0.389, 9.248], [-9.027, 5.436, 8.555], [-4.405, 3.038, 10.045], [-0.322, 5.246, 9.583], [-6.407, 5.471, 10.165], [-1.602, 3.586, 10.714], [-7.878, 2.791, 10.434], [-4.24, 5.537, 11.7], [-0.544, 1.684, 11.798], [-8.079, 5.496, 11.911], [-2.04, 5.42, 12.564], [-10.829, 4.406, 12.246], [-5.842, 3.83, 12.456], [-9.813, 1.762, 12.37], [-6.094, 1.363, 12.57], [-3.073, 2.68, 12.986], [-8.052, 3.328, 14.291], [-9.112, 0.542, 14.283], [-1.465, 4.356, 14.772], [-4.259, 5.331, 14.706], [-0.238, 1.561, 14.712], [-5.357, 2.63, 14.722], [-6.926, 0.816, 15.358], [-10.665, 4.373, 15.396], [-3.044, 2.668, 15.724], [-2.175, 0.571, 16.71], [-9.793, 2.348, 16.564], [-6.045, 4.211, 16.621], [-3.756, 4.307, 17.537], [0.132, 0.713, 17.505], [-7.559, 2.469, 17.398], [-4.933, 1.514, 17.562], [-0.949, 3.435, 17.584], [-8.699, 5.157, 17.366], [-2.054, 0.64, 19.717], [-9.733, 2.29, 19.623], [-6.024, 3.978, 19.728], [-3.288, 3.225, 19.631], [-10.926, 5.005, 19.62], [-7.057, 1.26, 19.539], [-4.712, 1.426, 20.472], [-1.136, 3.461, 20.657], [-8.648, 5.099, 20.491]]}}, {"contact_face": "(110)", "contact_strains_percent": [0.2, -4.8], "area_angstrom2": 83.7, "formula": "Cu42Si110Y26", "electron_barrier_eV": 0.2, "hole_barrier_eV": 0.92, "interface_energy_J_per_m2": -0.14, "k_mesh": [4, 4, 1], "largest_force_eV_per_angstrom": 0.068, "relaxation_settled": true, "thickest_mixed_layer_angstrom": 3.1, "contact_atoms": 68, "contact_atoms_over_3.6_angstrom_from_the_semiconductors": 35, "structure_from_the_learned_potential": {"lattice_angstrom": [[-7.693, 0.0, 0.0], [-3.846, -10.879, 0.0], [2.352, -2.74, 40.33]], "species": ["Cu", "Cu", "Cu", "Cu", "Cu", "Cu", "Y", "Y", "Y", "Cu", "Cu", "Si", "Cu", "Cu", "Cu", "Cu", "Si", "Y", "Y", "Si", "Si", "Si", "Si", "Si", "Y", "Y", "Si", "Si", "Si", "Si", "Si", "Si", "Si", "Si", "Si", "Si", "Si", "Si", "Si", "Si", "Si", "Si", "Si", "Si", "Si", "Si", "Si", "Si", "Si", "Si", "Si", "Si", "Si", "Si", "Si", "Si", "Si", "Si", "Si", "Si", "Si", "Si", "Si", "Si", "Si", "Si", "Si", "Si", "Si", "Si", "Si", "Si", "Si", "Si", "Si", "Si", "Si", "Si", "Si", "Si", "Si", "Si", "Si", "Si", "Si", "Si", "Si", "Si", "Si", "Si", "Si", "Si", "Si", "Si", "Si", "Si", "Si", "Si", "Si", "Si", "Si", "Si", "Si", "Si", "Si", "Si", "Si", "Si", "Si", "Si", "Si", "Si", "Si", "Si", "Si", "Si", "Si", "Si", "Si", "Si", "Si", "Si", "Y", "Y", "Si", "Si", "Si", "Si", "Si", "Si", "Y", "Y", "Cu", "Cu", "Cu", "Cu", "Cu", "Cu", "Si", "Y", "Y", "Y", "Cu", "Cu", "Cu", "Cu", "Cu", "Cu", "Y", "Y", "Y", "Cu", "Cu", "Cu", "Cu", "Cu", "Cu", "Y", "Y", "Y", "Cu", "Cu", "Cu", "Cu", "Cu", "Cu", "Y", "Y", "Y", "Cu", "Cu", "Cu", "Cu", "Cu", "Cu", "Y", "Y", "Y"], "cartesian_positions_angstrom": [[-5.315, -4.25, -17.76], [-9.135, -7.844, -17.493], [-1.525, -0.471, -17.464], [-8.606, -2.956, -17.145], [-4.666, -6.709, -17.099], [-8.267, -10.099, -16.82], [-7.336, -5.796, -16.405], [-3.661, -2.063, -16.448], [-3.545, -9.395, -16.243], [-6.454, -3.051, -15.995], [-2.554, -6.631, -15.513], [-2.085, -4.284, -15.567], [-6.244, -8.4, -15.854], [-6.242, -10.679, -15.224], [-4.538, -4.69, -15.397], [-5.748, -0.536, -14.928], [-4.759, -6.971, -14.722], [-0.712, -1.975, -14.262], [-8.309, -8.81, -14.06], [-5.411, -2.782, -14.02], [-8.764, -5.884, -13.86], [-3.705, -0.951, -13.723], [-5.268, -9.176, -13.658], [-10.834, -10.237, -13.207], [-6.289, -5.262, -12.815], [-3.125, -4.215, -12.862], [-4.027, -6.77, -11.612], [-8.117, -7.034, -11.624], [-10.03, -8.429, -11.576], [-5.972, -8.188, -11.579], [-5.549, -2.583, -11.496], [-1.495, -2.511, -11.433], [-3.54, -1.339, -11.423], [-7.342, -1.042, -11.458], [-7.722, -5.555, -9.727], [-3.82, -5.446, -9.661], [-5.78, -4.136, -9.696], [-1.841, -4.068, -9.666], [-5.787, -9.472, -9.597], [-7.691, -10.821, -9.569], [-9.64, -9.489, -9.527], [-3.846, -10.8, -9.466], [-5.812, -2.749, -7.74], [-3.798, -6.751, -7.685], [-1.945, -2.752, -7.7], [-7.645, -6.78, -7.703], [-3.87, -1.39, -7.714], [-5.722, -8.114, -7.686], [-9.574, -8.105, -7.654], [-7.729, -1.39, -7.656], [-9.607, -9.519, -5.767], [-5.764, -9.518, -5.78], [-5.768, -4.073, -5.781], [-1.923, -4.084, -5.764], [-7.684, -5.427, -5.774], [-3.846, -5.424, -5.755], [-3.846, -0.012, -5.782], [0.004, 0.001, -5.759], [-7.693, -6.8, -3.846], [-3.846, -6.8, -3.846], [-3.846, -1.36, -3.846], [-7.693, -1.36, -3.846], [-5.77, -2.72, -3.846], [-1.923, -2.72, -3.846], [-5.77, -8.159, -3.846], [-9.616, -8.159, -3.846], [-5.77, -4.08, -1.923], [-1.923, -4.08, -1.923], [-5.77, -9.519, -1.923], [-9.616, -9.519, -1.923], [-3.846, 0.0, -1.923], [0.0, 0.0, -1.923], [-3.846, -5.44, -1.923], [-7.693, -5.44, -1.923], [-3.846, -1.36, 0.0], [-7.693, -1.36, 0.0], [-3.846, -6.8, 0.0], [-7.693, -6.8, 0.0], [-5.77, -8.159, 0.0], [-9.616, -8.159, 0.0], [-1.923, -2.72, 0.0], [-5.77, -2.72, 0.0], [-5.77, -9.519, 1.923], [-9.616, -9.519, 1.923], [-1.923, -4.08, 1.923], [-5.77, -4.08, 1.923], [-3.846, -5.44, 1.923], [-7.693, -5.44, 1.923], [0.0, 0.0, 1.923], [-3.846, 0.0, 1.923], [-3.846, -6.8, 3.846], [-7.693, -6.8, 3.846], [-7.693, -1.36, 3.846], [-3.846, -1.36, 3.846], [-1.923, -2.72, 3.846], [-5.77, -2.72, 3.846], [-9.616, -8.159, 3.846], [-5.77, -8.159, 3.846], [-1.943, -4.083, 5.765], [-5.759, -4.079, 5.78], [-9.633, -9.536, 5.752], [-5.759, -9.515, 5.786], [-0.008, -0.011, 5.758], [-3.849, 0.014, 5.793], [-7.694, -5.44, 5.772], [-3.852, -5.432, 5.754], [-7.697, -6.868, 7.652], [-7.694, -1.411, 7.638], [-9.645, -8.168, 7.641], [-5.715, -8.151, 7.716], [-3.814, -6.764, 7.675], [-5.775, -2.733, 7.727], [-1.976, -2.673, 7.663], [-3.901, -1.29, 7.78], [-7.74, -5.571, 9.586], [-5.639, -9.666, 9.533], [-9.839, -9.505, 9.563], [-5.857, -4.215, 9.57], [-7.722, -0.306, 9.67], [-1.748, -4.059, 9.54], [-3.87, -5.489, 9.665], [-7.768, -10.677, 9.769], [-3.757, -2.472, 10.781], [-7.369, -7.884, 11.138], [-4.543, -6.829, 11.543], [-10.309, -8.336, 11.584], [-8.489, -2.744, 11.455], [-4.945, -9.363, 11.886], [-6.226, -3.526, 11.83], [-7.324, -10.785, 12.226], [-6.563, -0.523, 12.325], [-2.243, -5.308, 12.266], [-2.171, -1.956, 13.094], [-5.536, -5.538, 13.205], [-8.977, -9.165, 13.379], [-6.574, -8.819, 13.685], [-4.701, -3.118, 13.612], [-5.018, -10.711, 13.88], [-8.105, -6.85, 13.836], [-3.753, -7.908, 14.371], [-7.658, -3.849, 14.344], [-3.892, -0.551, 14.928], [-10.438, -10.532, 15.133], [-2.672, -3.277, 15.096], [-6.293, -6.916, 15.275], [-9.582, -5.739, 15.442], [-5.909, -2.128, 15.69], [-5.693, -9.364, 15.919], [-4.702, -4.809, 16.228], [-0.91, -1.215, 16.47], [-8.549, -8.41, 16.399], [-3.554, -9.29, 17.153], [-7.46, -5.673, 17.036], [-3.657, -2.158, 17.203], [-6.834, -3.351, 17.569], [-6.895, -10.592, 17.657], [-2.999, -6.87, 17.437], [-5.759, -7.707, 18.311], [-1.923, -4.222, 18.14], [-5.793, -0.583, 18.312], [-8.536, -6.892, 18.953], [-4.729, -3.382, 19.017], [-4.727, -10.528, 18.963], [-4.03, -5.697, 19.429], [-7.96, -2.119, 19.39], [-7.924, -9.299, 19.437], [-6.893, -4.816, 20.228], [-3.006, -1.256, 20.158], [-2.962, -8.449, 20.064], [-5.786, -9.326, 20.872], [-1.931, -5.624, 20.823], [-5.752, -2.117, 20.904], [-1.308, -3.243, 21.369], [-8.912, -10.6, 21.345], [-5.132, -6.918, 21.306], [-7.931, -7.85, 22.011], [-4.08, -4.088, 22.057], [-0.166, -0.525, 21.803]]}, "structure_relaxed_in_r2scan": {"lattice_angstrom": [[-7.693, 0.0, 0.0], [-3.846, -10.879, 0.0], [2.395, -2.705, 40.358]], "species": ["Cu", "Cu", "Cu", "Cu", "Cu", "Cu", "Y", "Y", "Y", "Cu", "Cu", "Si", "Cu", "Cu", "Cu", "Cu", "Si", "Y", "Y", "Si", "Si", "Si", "Si", "Si", "Y", "Y", "Si", "Si", "Si", "Si", "Si", "Si", "Si", "Si", "Si", "Si", "Si", "Si", "Si", "Si", "Si", "Si", "Si", "Si", "Si", "Si", "Si", "Si", "Si", "Si", "Si", "Si", "Si", "Si", "Si", "Si", "Si", "Si", "Si", "Si", "Si", "Si", "Si", "Si", "Si", "Si", "Si", "Si", "Si", "Si", "Si", "Si", "Si", "Si", "Si", "Si", "Si", "Si", "Si", "Si", "Si", "Si", "Si", "Si", "Si", "Si", "Si", "Si", "Si", "Si", "Si", "Si", "Si", "Si", "Si", "Si", "Si", "Si", "Si", "Si", "Si", "Si", "Si", "Si", "Si", "Si", "Si", "Si", "Si", "Si", "Si", "Si", "Si", "Si", "Si", "Si", "Si", "Si", "Si", "Si", "Si", "Si", "Y", "Y", "Si", "Si", "Si", "Si", "Si", "Si", "Y", "Y", "Cu", "Cu", "Cu", "Cu", "Cu", "Cu", "Si", "Y", "Y", "Y", "Cu", "Cu", "Cu", "Cu", "Cu", "Cu", "Y", "Y", "Y", "Cu", "Cu", "Cu", "Cu", "Cu", "Cu", "Y", "Y", "Y", "Cu", "Cu", "Cu", "Cu", "Cu", "Cu", "Y", "Y", "Y", "Cu", "Cu", "Cu", "Cu", "Cu", "Cu", "Y", "Y", "Y"], "cartesian_positions_angstrom": [[-5.353, -4.237, -17.797], [-9.126, -7.872, -17.484], [-1.508, -0.495, -17.436], [-8.598, -3.016, -17.165], [-4.69, -6.743, -17.146], [-8.273, -10.132, -16.848], [-7.347, -5.819, -16.43], [-3.626, -2.079, -16.451], [-3.558, -9.416, -16.278], [-6.434, -3.079, -16.002], [-2.556, -6.647, -15.528], [-2.081, -4.298, -15.572], [-6.276, -8.443, -15.912], [-6.241, -10.694, -15.219], [-4.516, -4.723, -15.462], [-5.746, -0.528, -14.907], [-4.801, -6.997, -14.798], [-0.711, -1.993, -14.307], [-8.311, -8.824, -14.092], [-5.44, -2.78, -14.036], [-8.789, -5.867, -13.858], [-3.706, -0.97, -13.726], [-5.269, -9.176, -13.692], [-10.834, -10.217, -13.207], [-6.279, -5.288, -12.881], [-3.142, -4.144, -12.924], [-4.01, -6.741, -11.633], [-8.094, -7.029, -11.628], [-10.028, -8.417, -11.578], [-5.934, -8.198, -11.604], [-5.568, -2.608, -11.524], [-1.506, -2.497, -11.428], [-3.571, -1.324, -11.433], [-7.35, -1.038, -11.461], [-7.726, -5.557, -9.712], [-3.804, -5.441, -9.67], [-5.777, -4.133, -9.695], [-1.824, -4.046, -9.654], [-5.785, -9.466, -9.612], [-7.698, -10.813, -9.574], [-9.644, -9.478, -9.527], [-3.848, -10.801, -9.468], [-5.808, -2.75, -7.739], [-3.8, -6.742, -7.687], [-1.942, -2.749, -7.69], [-7.649, -6.777, -7.693], [-3.87, -1.384, -7.719], [-5.726, -8.114, -7.696], [-9.58, -8.103, -7.652], [-7.725, -1.388, -7.655], [-9.606, -9.517, -5.769], [-5.762, -9.513, -5.786], [-5.767, -4.068, -5.778], [-1.925, -4.081, -5.759], [-7.685, -5.423, -5.769], [-3.846, -5.426, -5.752], [-3.844, -0.014, -5.785], [0.006, 0.001, -5.76], [-7.693, -6.8, -3.846], [-3.846, -6.8, -3.846], [-3.846, -1.36, -3.846], [-7.693, -1.36, -3.846], [-5.77, -2.72, -3.846], [-1.923, -2.72, -3.846], [-5.77, -8.159, -3.846], [-9.616, -8.159, -3.846], [-5.77, -4.08, -1.923], [-1.923, -4.08, -1.923], [-5.77, -9.519, -1.923], [-9.616, -9.519, -1.923], [-3.846, 0.0, -1.923], [0.0, 0.0, -1.923], [-3.846, -5.44, -1.923], [-7.693, -5.44, -1.923], [-3.846, -1.36, 0.0], [-7.693, -1.36, 0.0], [-3.846, -6.8, 0.0], [-7.693, -6.8, 0.0], [-5.77, -8.159, 0.0], [-9.616, -8.159, 0.0], [-1.923, -2.72, 0.0], [-5.77, -2.72, 0.0], [-5.77, -9.519, 1.923], [-9.616, -9.519, 1.923], [-1.923, -4.08, 1.923], [-5.77, -4.08, 1.923], [-3.846, -5.44, 1.923], [-7.693, -5.44, 1.923], [0.0, 0.0, 1.923], [-3.846, 0.0, 1.923], [-3.846, -6.8, 3.846], [-7.693, -6.8, 3.846], [-7.693, -1.36, 3.846], [-3.846, -1.36, 3.846], [-1.923, -2.72, 3.846], [-5.77, -2.72, 3.846], [-9.616, -8.159, 3.846], [-5.77, -8.159, 3.846], [-1.939, -4.068, 5.772], [-5.749, -4.066, 5.782], [-9.629, -9.535, 5.75], [-5.746, -9.508, 5.789], [-0.001, -0.017, 5.766], [-3.84, 0.02, 5.788], [-7.685, -5.42, 5.756], [-3.843, -5.426, 5.754], [-7.683, -6.84, 7.616], [-7.685, -1.389, 7.672], [-9.62, -8.152, 7.633], [-5.704, -8.119, 7.705], [-3.792, -6.738, 7.689], [-5.764, -2.725, 7.735], [-1.961, -2.663, 7.681], [-3.886, -1.264, 7.784], [-7.72, -5.597, 9.57], [-5.625, -9.604, 9.542], [-9.82, -9.455, 9.571], [-5.838, -4.231, 9.556], [-7.701, -0.232, 9.689], [-1.696, -4.057, 9.558], [-3.824, -5.48, 9.689], [-7.754, -10.663, 9.79], [-3.751, -2.479, 10.722], [-7.321, -7.869, 11.187], [-4.566, -6.863, 11.493], [-10.318, -8.368, 11.613], [-8.487, -2.805, 11.475], [-4.997, -9.412, 11.925], [-6.214, -3.588, 11.821], [-7.268, -10.793, 12.279], [-6.611, -0.566, 12.349], [-2.338, -5.285, 12.353], [-2.202, -2.014, 13.094], [-5.52, -5.578, 13.208], [-8.99, -9.23, 13.382], [-6.615, -8.807, 13.745], [-4.713, -3.141, 13.568], [-5.089, -10.745, 13.875], [-8.181, -6.901, 13.865], [-3.787, -7.926, 14.343], [-7.652, -3.942, 14.343], [-3.951, -0.619, 14.934], [-10.463, -10.519, 15.166], [-2.674, -3.303, 15.118], [-6.322, -6.884, 15.279], [-9.611, -5.774, 15.454], [-5.958, -2.171, 15.664], [-5.703, -9.404, 15.92], [-4.704, -4.808, 16.237], [-0.922, -1.24, 16.426], [-8.563, -8.482, 16.385], [-3.565, -9.295, 17.168], [-7.493, -5.69, 17.033], [-3.658, -2.168, 17.223], [-6.853, -3.365, 17.56], [-6.906, -10.611, 17.658], [-3.005, -6.89, 17.445], [-5.768, -7.739, 18.289], [-1.932, -4.214, 18.154], [-5.822, -0.604, 18.331], [-8.518, -6.899, 18.966], [-4.708, -3.365, 19.052], [-4.73, -10.533, 18.968], [-4.044, -5.696, 19.427], [-7.995, -2.127, 19.356], [-7.942, -9.307, 19.424], [-6.872, -4.787, 20.233], [-3.014, -1.242, 20.168], [-2.957, -8.436, 20.079], [-5.79, -9.324, 20.866], [-1.914, -5.61, 20.821], [-5.718, -2.127, 20.946], [-1.299, -3.236, 21.366], [-8.908, -10.581, 21.342], [-5.155, -6.923, 21.277], [-7.928, -7.823, 22.014], [-4.035, -4.073, 22.116], [-0.149, -0.536, 21.775]]}}], "notes_on_the_results": {"notes": ["in all of its cells the two crystals have mixed, so the interface isn't abrupt: the barrier there is that of the mixed layer found, and not of the contact's own crystal and face, and the interface energy includes the heat of that reaction, as far as this thin cell and short search let it go", "the search could add or remove atoms at the chemical potentials given, as if from a reservoir, and the interface energy includes what that gained; had the two crystals been their only source, with pure elements left over, the same cells would give 0.05 J/m², or less if those elements reacted in turn"]}, "run_times": ["structure search with the learned potential PET-MAD, 5 runs (124 to 178 atoms): 606 to 909 s each on 16 vCPUs (AMD EPYC).", "r²SCAN relaxation in our DFT code, 4 runs (124 to 178 atoms): 140 to 313 s each on 16 vCPUs (AMD EPYC, Intel Xeon).", "r²SCAN single point in our DFT code (169 atoms): 2,080 s on 16 vCPUs (Intel Xeon).", "r²SCAN single point in our DFT code, 3 runs (124 to 178 atoms): 137 to 451 s each on 16 vCPUs (AMD EPYC, Intel Xeon)."]}